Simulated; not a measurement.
{"step": "Hf(NH)Br* → Hf(HBr)N*", "face": "HfN(100)", "about": "Part of a network of reactions for the thermal atomic layer deposition of HfN on itself. The slab was cut from the crystal at rev-vdW-DF2's lattice (a = 4.529 Å), and is 6.9 Å thick, with its lowest 50% of atoms held and Hf and N outermost. In rev-vdW-DF2 it had the lowest surface energy of 6 endings with the film's own formula, of 6 low-index faces that aren't polar, each in its smallest cell. In rev-vdW-DF2's tests of this slab with Cl, CO and an adatom, a finer k-mesh than the energies' moved an energy of adsorption by up to 0.02 eV (1.1%), a wider cell (where the site was the same) by 0.01 eV (0.6%), and more held layers by 0.07 eV (3.0%), where the percentages are of those energies' mean size. Its low work function can bring the program's warning of density in the vacuum, but 7.5 Å more vacuum moved the energies of NH₃, NH₂ and Br by at most 0.001 eV (0.1% of their binding). Vibrations are taken on a rigid slab, so by the reduced mass the stretch of a bond to one of its N, other than H's, can be a quarter or more too low.", "method": "Plane-wave PAW DFT in our DFT code. rev-vdW-DF2 made the structures and vibrations, from starts that learned potentials proposed, and r²SCAN+rVV10, optB88-vdW and RPBE are single points on those structures. optB88-vdW is close kin to rev-vdW-DF2, so their agreement shows little, and RPBE has no dispersion, so it binds large fragments too weakly. A star marks what is adsorbed. Each fragment is alone in its cell on a clean face, where a film that grows is crowded and rough. Energies are electronic, with no zero-point energy unless they say so. The slab is Hf40N40, with its lowest 40 atoms held, in a cell of 1.03 nm² by 25 Å, with a dipole correction. Its k-mesh is 2×2 shifted for structures and 3×3 for energies, which are extrapolated from a Gaussian smearing of 0.2 eV. Each energy had a search for lower electronic states. rev-vdW-DF2's also tested for a magnet, and the other methods have spin only where it found one. Wavenumbers are with the slab held still, so by the reduced mass the stretch of a bond to one of its atoms is too low, by up to about half where that atom is much the lighter. Reactants and products are each at their lowest found, and apart, from runs that aren't among those timed here. Atoms count as bonded within 1.22 times the sum of their covalent radii plus 0.1 Å, and hollows of different stacking aren't told apart.", "search": "The learned potential PET-MAD began 36 scans and 80 guesses with the bonds half made, and refined the lowest, which it also tried at 24 other places. Another learned potential climbed from 32 copies of the lowest tops. DFT tried 1 of the lowest paths, and a lower one may exist. Moves between sites and conformers are taken to be faster than the step. One calculator jumped between all these structures, which is the likely cause of any warning on its trajectory's energy.", "known_errors": ["Against 15 barriers of small molecules on Ru, Rh, Ir and NiAl, derived from measurements (three are those of functionals that match molecular beams, one of them RPBE), the mean absolute error was 0.41 eV (46% of the mean size) in rev-vdW-DF2, 0.50 (55%) in r²SCAN+rVV10, 0.35 (39%) in optB88-vdW and 0.16 (18%) in RPBE. On average rev-vdW-DF2 put the 7 from the gas 0.56 eV (77%) too low, the 5 splittings on the surface 0.29 eV (31%) too low and the 3 recombinations 0.28 eV (22%) too high. In rev-vdW-DF2, 29 differences between them of over 0.2 eV (0.87 on average) were 58% off, and 86% had the right sign. So rev-vdW-DF2 missed our pass mark (0.2 eV and 25%, with differences under 50% off and 85% right in sign). RPBE met it. Trends between faces are barely tested. No measured case had a halogen, a precursor or a large ligand, or was on Mo or a silicide.", "In all 26 whole reactions that were checked against tabulated enthalpies (of metal halides, carbonyls and RuO₄), all four methods put the way from the gaseous precursor to the film too far uphill, by a mean 1.6 to 1.9 eV a molecule (47% to 57% of the mean size). Their spread doesn't show this error, and how it's shared among the steps is unknown.", "A random 162 steps were searched again on PET-MAD alone, about three times as hard and from another seed. In rev-vdW-DF2 its top was over 0.1 eV lower (about 14% of a typical barrier) in 24, and that much higher in 11. Only 10 of the lower ones were converged saddles that lead to the products, and those were at most 0.5 eV lower.", "As a test of the program alone, VASP made r²SCAN+rVV10 single points on the same structures for 1099 steps of smaller fragments without spin. Its barriers differed from our DFT code's by a mean 0.004 eV (0.6% of their mean size), and by at most 0.03."], "outcome": "On the lowest proposed path DFT couldn't converge this step's saddle, so the barrier is only an estimate, which may be too high or too low. The top is no stationary point: DFT relaxed it with its reacting coordinates held where PET-MAD's path was highest, and with springs on any other bond within the adsorbate that was about to part. ", "reaction_energy_eV": {"rev-vdW-DF2": 3.33, "r²SCAN+rVV10": 3.62, "optB88-vdW": 3.35, "RPBE": 3.12, "range": "0.50 eV, 15% of their mean size (0.29 eV without RPBE)", "signs": "agree"}, "in_rev-vdW-DF2": {"apart": {"Hf(NH)Br*": "Hf to 4 Hf and 1 N; Br to 1 Hf; N to 1 Hf", "Hf(HBr)N*": "Hf to 4 Hf and 1 N; N to 1 Hf"}, "at_the_top": {"bonds_to_the_slab_Å": {"Hf1–N(s)": [2.12], "Hf1–Hf(s)": [2.98, 3.17, 3.18, 3.22], "N3–Hf(s)": [2.0]}, "own_bonds_Å": {"Hf1–Br2": 2.83, "Hf1–N3": 1.88, "Br2–H4": 1.46}, "bader_charge_e": -0.42, "bader_charges_e": {"Hf1": 1.11, "Br2": -0.21, "N3": -1.43, "H4": 0.11}, "work_function_eV": {"clean": 2.87, "with_it": 2.92}, "d_band_centre_of_the_bonded_atoms_when_clean_eV": 1.44, "largest_move_of_a_slab_atom_Å": 0.35, "wavenumbers_cm-1": "236i 52i 12 65 82 103 165 169 223 586 738 2115", "structure_Å": "Hf1 0.00 0.00 2.09; Br2 -0.70 -1.32 4.50; N3 0.85 1.68 2.16; H4 -0.24 -0.37 5.50; Hf(s) 2.08 -1.08 -0.05; Hf(s) -1.06 -2.11 -0.09; Hf(s) 1.04 2.06 0.21; Hf(s) -2.10 1.01 -0.05; N(s) 0.00 -0.02 -0.02"}}, "run_times": ["a search for a fragment's poses with the learned potential PET-MAD (84 atoms): 349 s on 16 vCPUs (Intel Xeon).", "a search for a step's saddles with the learned potential PET-MAD (84 atoms): 1,488 s on 16 vCPUs (AMD EPYC).", "rev-vdW-DF2 search for a saddle and its ends in our DFT code, with the learned potential PET-MAD choosing the steps (84 atoms): 7,379 s on 16 vCPUs (AMD EPYC).", "rev-vdW-DF2 relaxation of a slab in our DFT code (80 atoms): 41 s on 16 vCPUs (AMD EPYC).", "rev-vdW-DF2 single point on a slab in our DFT code, with a search for lower electronic states, 3 runs (80 to 84 atoms): 50 to 641 s each on 16 vCPUs (AMD EPYC, Intel Xeon).", "r²SCAN+rVV10 single point on a slab in our DFT code, with a search for lower electronic states, 2 runs (80 to 84 atoms): 185 to 603 s each on 16 vCPUs (AMD EPYC, Intel Xeon).", "optB88-vdW single point on a slab in our DFT code, with a search for lower electronic states, 2 runs (80 to 84 atoms): 68 to 148 s each on 16 vCPUs (AMD EPYC, Intel Xeon).", "RPBE single point on a slab in our DFT code, with a search for lower electronic states, 2 runs (80 to 84 atoms): 60 to 98 s each on 16 vCPUs (AMD EPYC).", "searches for saddles and their ends with a learned potential, and not DFT (84 atoms): 26 s on one shared H100.", "rev-vdW-DF2 force constants of an adsorbate by finite differences in our DFT code (84 atoms): 2,188 s on 16 vCPUs (Intel Xeon)."]}